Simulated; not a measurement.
{"formula": "BaNiSbH2", "space_group": "P6_3/mmc", "property": "electric field gradients and quadrupole couplings", "method": {"name": "r²SCAN", "program": "our DFT code", "known_error": "In our tests on 74 crystals, 83 quadrupole couplings of various elements lay typically 10% from the measured ones, and within 25% four times in five, though small ones can be far off."}, "notes": ["The gradients are for atoms at rest. Vzz is the tensor's principal value of largest size. A coupling is the size of eQVzz/h, for the isotope's tabulated quadrupole moment Q (Stone, IAEA, INDC(NDS)-0833, 2021).", "Spin–orbit coupling is left out, which can move the gradients at and beside Sb. In our tests it moved some heavy elements' by next to nothing, and Bi's in Bi₂Se₃ by over half.", "The gradient at Ni is less sure than the known error says. In our repeats of gradients over 0.3 × 10²¹ V/m² that passed our other checks, our DFT code's and VASP's sizes differed by over a quarter at 17 of 48 sites of Ni and 12 of 44 of Ir, against 4% of all others.", "Our tests had no ²H."], "caution": "Some of these results are doubtful; see the notes after them.", "structure": {"cell": {"a": 4.489, "c": 9.857}, "sites": [["Ba", "2a", 0, 0, 0], ["Ni", "2c", "1/3", "2/3", 0.25], ["Sb", "2d", "1/3", "2/3", 0.75], ["H", "4f", "1/3", "2/3", 0.0942]], "relaxed_in": "r²SCAN", "starting_structure": "a calculated one, made by putting other elements into a structure from the Materials Project or the Crystallography Open Database and relaxing it with the learned potential PET-OMat"}, "values": {"sites": {"Ba": {"Vzz_1e21_V_per_m2": 0.77, "asymmetry": 0.0, "isotope": "137Ba", "quadrupole_coupling_size_MHz": 4.38, "highest_NQR_line_MHz": 2.19}, "Ni": {"Vzz_1e21_V_per_m2": 0.23, "asymmetry": 0.0, "isotope": "61Ni", "quadrupole_coupling_size_MHz": 0.894, "highest_NQR_line_MHz": 0.447}, "Sb": {"Vzz_1e21_V_per_m2": 1.12, "asymmetry": 0.0, "Vzz_axis": "along c", "isotope": "121Sb", "quadrupole_coupling_size_MHz": 14.7, "highest_NQR_line_MHz": 4.41}, "H": {"Vzz_1e21_V_per_m2": 0.94, "asymmetry": 0.0, "isotope": "2H", "quadrupole_coupling_size_MHz": 0.065, "highest_NQR_line_MHz": 0.049}}}, "ground_state": {"method": "r²SCAN", "program": "our DFT code", "energy_above_hull_meV_per_atom": 0, "magnetic_order": "none"}, "notes_on_the_results": {"notes": ["By Löwdin's projections, Sb's p orbital along the axis of Vzz holds 1.14 electrons, and the two across it 1.22 each on average. These counts move charge from anions to cations, so they compare only between sites with like neighbours, and to about 0.03 electron. In our tests an imbalance of under 0.2 electron followed the gradient poorly.", "At Ba, Ni and H, a coarser mesh of k-points may change the gradient by up to a quarter, or by 0.04 × 10²¹ V/m² where it is small."]}, "run_times": {"this_property": ["Our DFT code, r²SCAN single point with electric field gradients (10 atoms, 2,916 k-points): 18 s on 16 vCPUs (Intel Xeon).", "Our DFT code, r²SCAN single point with electric field gradients (10 atoms, 1,372 k-points): 30 s on 4 vCPUs (Intel Xeon).", "Our DFT code, r²SCAN single point (10 atoms, 605 k-points): 26 s on 4 vCPUs (Intel Xeon).", "Together these used 8.5 vCPU-minutes."]}}